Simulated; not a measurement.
{"formula": "Sr2CuO2Cl2", "space_group": "I4/mmm", "property": "an insulator's onset of absorption, refractive index and limiting solar efficiency", "method": {"name": "an absorption spectrum, starting from the crystal as relaxed in r²SCAN", "program": "Our DFT code; VASP 6.6.1", "settings": {"gap": "G0W0", "wavelength": 589, "thickness": 500}, "run_in": "r²SCAN", "by_quantity": ["optical gap: r²SCAN with independent particles and G₀W₀'s gap, where absorption reaches 1 per μm; by direct transitions alone, 0.52 eV above the indirect gap", "band gap: G₀W₀ from r²SCAN; by VASP", "birefringence: r²SCAN with independent particles and G₀W₀'s gap, at 589 nm; in size", "birefringence: r²SCAN with independent particles and G₀W₀'s gap, at long wavelengths; in size", "electronic permittivity: r²SCAN with independent particles and G₀W₀'s gap; a mean over directions", "refractive index: r²SCAN with independent particles and G₀W₀'s gap, at 589 nm; a mean over directions", "refractive index: r²SCAN with independent particles and G₀W₀'s gap, at long wavelengths; a mean over directions"], "in_general": "Direct transitions are summed as independent particles, usually on r²SCAN's bands, and all are moved by one shift, to the chosen method's least direct gap. Excitons, local fields, phonons and spin–orbit coupling are left out. Abbe numbers are typically a quarter too high, and absorption near the edge is often only half the measured. Our DFT code gives the shifted dielectric function and the gap's transitions, from few k-points, since it interpolates by k·p theory. Our own scripts work out the absorption, indices, Kane energy and a film's limiting efficiency under NREL's ASTM G173 spectrum.", "caveats": ["A shift to G₀W₀'s gap, with no excitons to draw the absorption back down, tends to make the index and its dispersion too low, most where the gap is wide."]}, "notes": ["In a magnet one shift for all transitions is crude, and those within an ion's own shell, which colour many such crystals, are missing.", "A shift to G₀W₀'s gap, with no excitons to draw the absorption back down, tends to make the index and its dispersion too low, most where the gap is wide. Our tests of the index and the Abbe number were with HSE06's gap."], "values": {"photon_energy_at_which_absorption_reaches_1_per_μm_in_eV": "2.23 (by direct transitions alone, 0.52 eV above the indirect gap)", "height_of_the_onset_of_absorption_above_the_band_gap_in_eV": 0.52, "Kane_energy_of_the_transition_across_the_least_direct_gap_in_eV": null, "spread_of_the_onset_of_absorption_between_polarisations_in_eV": 2.41, "absorption_coefficient_at_589_nm_in_per_μm": 0, "limiting_solar_efficiency_of_a_film_500_nm_thick_in_%": 12.9, "refractive_index_at_589_nm": 2.77, "refractive_index_at_589_nm_if_that_lies_below_the_direct_gap": 2.77, "long-wave_refractive_index_by_independent_particles": 2.12, "electronic_permittivity_by_independent_particles": 4.48, "birefringence_at_589_nm": 1.221, "birefringence_at_589_nm_if_that_lies_below_the_direct_gap": 1.221, "long-wave_birefringence_by_independent_particles": 0.368, "Abbe_number": null, "band_gap_by_G₀W₀_to_which_the_spectrum_is_moved_in_eV": "1.71 (by VASP)"}, "structure": {"cell": {"a": 3.959, "c": 15.792}, "sites": [["Sr", "4e", 0, 0, 0.3933], ["Cu", "2a", 0, 0, 0], ["O", "4c", 0, 0.5, 0], ["Cl", "4e", 0, 0, 0.1822]], "relaxed_in": "r²SCAN", "starting_structure": "a measured one from the Crystallography Open Database"}, "notes_on_the_results": {"notes": ["Optical spectrum by independent particles, in our DFT code with r²SCAN, without excitons, local fields, phonons or spin–orbit coupling. Every transition is moved up by 0.98 eV, which makes the least direct gap the same as in VASP's G₀W₀ from r²SCAN, 2.22 eV. The band gap in VASP's G₀W₀ from r²SCAN is 1.71 eV, and without phonons nothing is absorbed between the two.", "The transition across r²SCAN's least direct gap is forbidden or nearly so: its Kane energy 2|p|²/m is under 0.01 eV. The first one at that point whose mean Kane energy is 1 eV or more lies 2.33 eV higher. But absorption is strong just above that gap, from transitions at other k-points, so this one doesn't describe the edge, which is given no Kane energy.", "Averaged over polarisations, absorption reaches 1 per μm (10⁴ cm⁻¹) at 2.23 eV, which is 0.52 eV above the band gap of 1.71 eV, and 10 per μm at 2.27 eV. At 589 nm (2.10 eV) there is none.", "Some polarisation reaches 1 per μm at 2.22 eV, and at 4.63 eV all of them do, a spread of 2.41 eV. By axis, it is first reached at 2.22 eV across c and 4.63 eV along c.", "Up to 9 eV, the mean ε₂ has 5 peaks, of which the lowest in energy and the most prominent are 8.3 at 2.4 eV, 1.8 at 3.3 eV, 1.0 at 4.0 eV and 0.59 at 5.4 eV.", "With the ions held, the mean permittivity is 4.48 in the static limit, for a long-wave index of 2.12 and a birefringence of 0.368. At 589 nm the mean refractive index is 2.77 (3.12 across c and 1.90 along c), with a birefringence of 1.221. The mean index doesn't rise from 656 nm to 486, where it is 2.46 and 1.45, so it has no Abbe number.", "Sunlight (AM1.5G) offers 22.3 mA/cm² above the band gap of 1.71 eV, of which a film 500 nm thick on a mirror, with no reflection at its front, absorbs 10.1 by direct transitions. With only the radiative loss of a perfect absorber with that gap, the film's efficiency would be 12.9%."]}, "run_times": {"this_calculation": ["Our DFT code, r²SCAN single point with band energies (14 atoms, 200 k-points, bands at 3 k-points, spin-polarised): 10 s on 16 vCPUs (AMD EPYC).", "Our DFT code, r²SCAN single point with independent-particle optics, 2 runs (14 atoms, 200 k-points, spin-polarised): 20 s (1 k-point for the optics, 40 empty bands) and 3.9 min (70 empty bands) on 16 vCPUs (AMD EPYC)."]}}